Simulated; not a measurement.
{"material": "amorphous Y₀.₈Zr₀.₂O₁.₁₆N₀.₂₉ on 4H-SiC", "family": "amorphous insulators on GaN and silicon carbide", "design": {"channel": "4H-SiC", "host": "Y", "guest": "Zr", "share": 0.2, "nitrogen": 0.2}, "what": "one cell of amorphous Y₀.₈Zr₀.₂O₁.₁₆N₀.₂₉", "formula": "Y32Zr8N12O46", "method": "Quenched from the melt with the learned potential PET-MAD, which also gave the vibrations, and relaxed with its cell in r²SCAN (our DFT code). The gap with vibrations is from one snapshot, so its difference from the gap at rest is noisy. A gap is at Γ. It passes over one filled level for every 20 anions, and up to as many empty ones that are spread over fewer than ten atoms. The optical permittivity is from r²SCAN in VASP.", "check_against_measurements": {"summary": "Barriers for holes were compared with 18 photoemission values from three groups, mostly of simple oxides on GaN. A change of insulator within one group's values was 0.63 eV off, against 1.03 eV for predicting no change, but among the metal oxides alone it was hardly better than predicting no change. Barriers for electrons failed the same check (1.6 eV off, no better than no change), and oxynitrides, the interface's own dipole and the other properties are unchecked.", "properties": {"barrier for holes": {"bar": "missed, with an error in a change of 0.63 eV, where 0.5 was allowed and predicting no change gives 1.03", "least_change_taken_as_resolved": "0.65 eV"}}, "failed": {"barrier for electrons": "an error in a change of 1.63 eV, against a bar of 0.50 and 1.60 for predicting no change"}}, "known_limit": "Against 12 measured cases on GaN and SiC, ten of this method's conduction edges were within about 0.8 eV, as often high as low. MgO's was about 3 eV too low, and that of an oxide of Al and Ti 1.5 eV too high. So a change in the barrier for electrons between insulators was no better than predicting none.", "caveats": ["By our own rule, a cell is partly crystallised if its cations' strongest Bragg peak is over half a perfect crystal's. Glassy ones have 0.15 to 0.4 of it, and some lie between.", "The hybrid's gaps of these glasses can miss those of real films by about 2 eV either way. Silica's is 9.9 eV against a measured 8.9 (Afanas'ev and Stesmans, 2000), and MgO's barriers on GaN are 2.3 eV for holes and 0.1 for electrons, against a measured 1.2 and 2.8 (Supardan and colleagues, 2019)."], "quench_ps": 13.8, "partly_crystallised": true, "density_g_cm3": 4.908, "optical_permittivity_zz": 4.354, "gap_ev": {"r2scan": 2.569, "hse06": 3.344, "dielectric_dependent_pbe0": 3.922, "dielectric_dependent_pbe0_with_vibrations": 3.948}, "cations": {"Y": {"anions_around": 5.844, "median_bond_angstrom": 2.293}, "Zr": {"anions_around": 5.625, "median_bond_angstrom": 2.152}}, "largest_force_left_ev_angstrom": 0.025, "structure_from_learned_potential": {"lattice_angstrom": [[11.502, 0.0, 0.0], [0.0, 11.502, 0.0], [0.0, 0.0, 11.502]], "sites_fractional": [["Y", 0.8262, 0.218, 0.5947], ["Y", 0.4636, 0.1092, 0.0523], ["Y", 0.1396, 0.1491, 0.623], ["Y", 0.9257, 0.7944, 0.1892], ["Y", 0.1986, 0.9652, 0.1245], ["O", 0.6281, 0.2169, 0.9548], ["N", 0.31, 0.0205, 0.9754], ["Y", 0.959, 0.6805, 0.5132], ["O", 0.298, 0.4762, 0.5797], ["O", 0.955, 0.818, 0.8262], ["N", 0.1106, 0.3113, 0.8991], ["N", 0.5808, 0.5235, 0.4579], ["O", 0.155, 0.9685, 0.5216], ["Y", 0.7249, 0.0838, 0.2764], ["O", 0.6714, 0.1897, 0.7237], ["O", 0.9484, 0.1247, 0.4741], ["O", 0.1134, 0.3164, 0.1751], ["O", 0.845, 0.0214, 0.7772], ["Y", 0.5581, 0.7668, 0.5896], ["N", 0.6316, 0.4797, 0.9601], ["Zr", 0.6892, 0.0689, 0.8687], ["O", 0.4592, 0.7212, 0.7504], ["Y", 0.6472, 0.8639, 0.0524], ["O", 0.5938, 0.2233, 0.2214], ["Y", 0.5585, 0.0835, 0.5828], ["O", 0.4804, 0.251, 0.5401], ["Y", 0.2833, 0.6399, 0.6984], ["Y", 0.845, 0.4247, 0.3327], ["O", 0.8524, 0.2488, 0.2169], ["O", 0.0988, 0.0391, 0.2945], ["O", 0.3402, 0.2696, 0.9952], ["O", 0.4696, 0.6808, 0.269], ["N", 0.3756, 0.5003, 0.8277], ["Zr", 0.9542, 0.9786, 0.9274], ["N", 0.2613, 0.501, 0.091], ["Y", 0.8031, 0.5639, 0.0426], ["Y", 0.3066, 0.3122, 0.1808], ["Zr", 0.218, 0.1535, 0.8875], ["O", 0.4108, 0.391, 0.3122], ["O", 0.591, 0.4584, 0.7236], ["Y", 0.7255, 0.5103, 0.586], ["O", 0.3308, 0.123, 0.209], ["O", 0.8224, 0.5948, 0.4149], ["O", 0.7611, 0.3482, 0.4747], ["Y", 0.386, 0.8569, 0.8963], ["Y", 0.9878, 0.266, 0.0384], ["Y", 0.9881, 0.42, 0.7834], ["Y", 0.098, 0.8727, 0.6921], ["O", 0.1386, 0.7178, 0.5865], ["N", 0.9241, 0.8657, 0.5746], ["Y", 0.0364, 0.2155, 0.3219], ["O", 0.627, 0.8014, 0.4166], ["O", 0.5115, 0.7204, 0.9844], ["O", 0.6481, 0.9255, 0.667], ["O", 0.2054, 0.5932, 0.3591], ["O", 0.0961, 0.0433, 0.7846], ["Y", 0.106, 0.7084, 0.9576], ["Y", 0.282, 0.068, 0.3857], ["Zr", 0.6974, 0.3546, 0.8399], ["N", 0.848, 0.3737, 0.9489], ["O", 0.8119, 0.3806, 0.7074], ["O", 0.8597, 0.9496, 0.2981], ["O", 0.132, 0.5522, 0.8423], ["O", 0.6853, 0.1277, 0.4548], ["Y", 0.1224, 0.4208, 0.5214], ["Y", 0.6585, 0.6427, 0.3194], ["Y", 0.4061, 0.352, 0.6801], ["Zr", 0.9822, 0.9586, 0.4233], ["O", 0.2676, 0.78, 0.0478], ["N", 0.5538, 0.9741, 0.9207], ["O", 0.2921, 0.8917, 0.2893], ["O", 0.7261, 0.485, 0.2005], ["N", 0.2901, 0.2038, 0.7314], ["O", 0.3798, 0.723, 0.5147], ["O", 0.0251, 0.4146, 0.3615], ["O", 0.1848, 0.2323, 0.4455], ["O", 0.0225, 0.2929, 0.6373], ["Y", 0.2174, 0.7741, 0.4216], ["Y", 0.3841, 0.648, 0.1075], ["Y", 0.1096, 0.5187, 0.2121], ["Zr", 0.5279, 0.5769, 0.8487], ["N", 0.9853, 0.6206, 0.1031], ["O", 0.5776, 0.9716, 0.1904], ["O", 0.2227, 0.7892, 0.8083], ["O", 0.7347, 0.6952, 0.6629], ["N", 0.7959, 0.9953, 0.0068], ["O", 0.035, 0.868, 0.0522], ["Y", 0.4817, 0.8737, 0.3248], ["Y", 0.6911, 0.3243, 0.1019], ["O", 0.0277, 0.786, 0.3581], ["Y", 0.5693, 0.3226, 0.3971], ["Zr", 0.245, 0.4293, 0.9299], ["Y", 0.3932, 0.5501, 0.4155], ["Zr", 0.8108, 0.8563, 0.702], ["O", 0.0627, 0.0937, 0.014], ["O", 0.9903, 0.5248, 0.6111], ["O", 0.7508, 0.7265, 0.1431], ["O", 0.4389, 0.9909, 0.4686]]}, "structure_after_r2scan": {"lattice_angstrom": [[11.567, -0.099, -0.191], [-0.099, 11.452, -0.078], [-0.191, -0.078, 11.444]], "sites_fractional": [["Y", 0.8221, 0.2081, 0.6008], ["Y", 0.4665, 0.1101, 0.055], ["Y", 0.133, 0.1489, 0.6238], ["Y", 0.9265, 0.7984, 0.177], ["Y", 0.1998, 0.9676, 0.1239], ["O", 0.6357, 0.2037, 0.9577], ["N", 0.3084, 0.0217, 0.9762], ["Y", 0.9594, 0.68, 0.5098], ["O", 0.294, 0.4775, 0.5676], ["O", 0.9623, 0.8206, 0.8134], ["N", 0.1055, 0.3089, 0.9009], ["N", 0.5799, 0.526, 0.4639], ["O", 0.1579, 0.969, 0.5188], ["Y", 0.7311, 0.0872, 0.2903], ["O", 0.6599, 0.1861, 0.7272], ["O", 0.9437, 0.1247, 0.4664], ["O", 0.1122, 0.3214, 0.1814], ["O", 0.8515, 0.0346, 0.7672], ["Y", 0.5616, 0.766, 0.5996], ["N", 0.6291, 0.47, 0.9669], ["Zr", 0.6815, 0.0508, 0.8616], ["O", 0.4654, 0.7168, 0.7575], ["Y", 0.6411, 0.8561, 0.0581], ["O", 0.6002, 0.2228, 0.2286], ["Y", 0.5543, 0.0842, 0.5873], ["O", 0.4701, 0.2439, 0.527], ["Y", 0.2906, 0.6398, 0.6911], ["Y", 0.8494, 0.4219, 0.3431], ["O", 0.8577, 0.2473, 0.222], ["O", 0.1029, 0.0435, 0.2942], ["O", 0.3412, 0.2694, 0.9926], ["O", 0.4821, 0.6903, 0.275], ["N", 0.3727, 0.4953, 0.8163], ["Zr", 0.9569, 0.9773, 0.919], ["N", 0.2536, 0.5017, 0.078], ["Y", 0.7986, 0.5596, 0.0475], ["Y", 0.304, 0.3185, 0.1722], ["Zr", 0.2174, 0.1535, 0.8892], ["O", 0.4141, 0.4017, 0.301], ["O", 0.5903, 0.4581, 0.7288], ["Y", 0.7304, 0.5094, 0.5932], ["O", 0.3327, 0.1322, 0.2131], ["O", 0.8184, 0.5909, 0.4211], ["O", 0.7569, 0.3434, 0.4767], ["Y", 0.382, 0.851, 0.904], ["Y", 0.9882, 0.2666, 0.0401], ["Y", 0.9786, 0.4174, 0.7903], ["Y", 0.1053, 0.8699, 0.685], ["O", 0.1413, 0.7078, 0.574], ["N", 0.929, 0.8681, 0.5671], ["Y", 0.0403, 0.2175, 0.3235], ["O", 0.6326, 0.8052, 0.43], ["O", 0.497, 0.7122, 0.9984], ["O", 0.6478, 0.9309, 0.6878], ["O", 0.2424, 0.6288, 0.3019], ["O", 0.1022, 0.0386, 0.781], ["Y", 0.1042, 0.7067, 0.9489], ["Y", 0.2886, 0.0779, 0.3892], ["Zr", 0.6912, 0.347, 0.8421], ["N", 0.8455, 0.372, 0.9544], ["O", 0.8048, 0.3718, 0.7122], ["O", 0.8619, 0.9496, 0.2888], ["O", 0.1306, 0.5475, 0.8295], ["O", 0.6869, 0.1151, 0.4684], ["Y", 0.1116, 0.4202, 0.5399], ["Y", 0.6622, 0.6456, 0.3241], ["Y", 0.4046, 0.3534, 0.67], ["Zr", 0.9855, 0.9585, 0.4171], ["O", 0.2593, 0.7841, 0.0463], ["N", 0.5461, 0.9695, 0.93], ["O", 0.2998, 0.8996, 0.287], ["O", 0.7334, 0.481, 0.2078], ["N", 0.2826, 0.2165, 0.7331], ["O", 0.3795, 0.7234, 0.5207], ["O", 0.0344, 0.4362, 0.3685], ["O", 0.1812, 0.2366, 0.4551], ["O", 0.0126, 0.2894, 0.641], ["Y", 0.2223, 0.7833, 0.4155], ["Y", 0.363, 0.6553, 0.1304], ["Y", 0.1095, 0.5252, 0.2049], ["Zr", 0.5218, 0.5716, 0.8609], ["N", 0.9842, 0.6221, 0.0921], ["O", 0.5862, 0.973, 0.1975], ["O", 0.2253, 0.784, 0.8024], ["O", 0.7405, 0.7005, 0.6644], ["N", 0.7946, 0.9627, 0.9853], ["O", 0.0376, 0.8683, 0.0434], ["Y", 0.4904, 0.8787, 0.3315], ["Y", 0.6954, 0.3191, 0.1054], ["O", 0.0293, 0.7848, 0.3514], ["Y", 0.5653, 0.3284, 0.3949], ["Zr", 0.2422, 0.4284, 0.9169], ["Y", 0.3965, 0.5568, 0.4136], ["Zr", 0.8191, 0.862, 0.6967], ["O", 0.0619, 0.0949, 0.0122], ["O", 0.9693, 0.523, 0.6149], ["O", 0.7505, 0.7227, 0.148], ["O", 0.4331, 0.9843, 0.4784]]}, "run_times": ["r²SCAN and HSE06 on the channel's crystal in our DFT code (8 atoms): 8 s on 16 vCPUs (Intel Xeon).", "melt, quench and vibrations of the glass with PET-MAD, 6 runs (98 atoms): 1,208 to 3,097 s each on 4 vCPUs (AMD EPYC).", "r²SCAN relaxation of the glass in our DFT code, 6 runs (98 atoms): 235 to 694 s each on 16 vCPUs (Intel Xeon).", "levels of the glass in our DFT code, once with HSE06 and twice with dielectric-dependent PBE0, 6 runs (98 atoms): 285 to 454 s each on 16 vCPUs (AMD EPYC, Intel Xeon).", "melt and quench of the insulator on the channel with PET-MAD, 10 runs (277 atoms): 900 to 1,096 s each on 16 vCPUs (AMD EPYC, Intel Xeon).", "r²SCAN relaxation of the stack in our DFT code, 10 runs (373 atoms): 287 to 965 s each on 16 vCPUs (Intel Xeon)."]}